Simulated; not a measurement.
{"formula": "BeZnSi2P4", "space_group": "I-4", "property": "point defect", "of": {"defect": "O on P's site"}, "method": {"name": "HSE06 supercell at one k-point, with the atoms held where r²SCAN left them after a search in PBEsol, and corrected for its size", "program": "VASP 6.6.1, with our DFT code for the band gap and the permittivities, and pydefect 0.10.1 for the correction", "known_error": "Twenty donors' levels were 0.13 eV from measured ones on average, but the eight deeper than 0.1 eV were 0.3 off and the worst 1.2."}, "notes": ["Charges from +1 to −3 were calculated, in a supercell of 48 atoms whose images lie 9.8 Å apart. There, at one mean-value k-point, away from Γ, VASP relaxed 19 defect structures with PBEsol, and then, with r²SCAN, the best at each charge that the defect held. A relaxation stops, often at its first step in the second functional, once it is predicted to gain under 4 meV more in the first or 8 meV in the second, and that gain is counted. One that runs out of steps may have up to 50 meV left. The size correction (after Kumagai and Oba) uses a static permittivity of 10.5 to 10.8 by axis.", "Only the nearest neighbours are listed, so longer bonds may be left out.", "The remaining notes are on the crystal's structure and ground state.", "The gap in r²SCAN is typically 20 to 30% too narrow, by our tests."], "structure": {"cell": {"a": 5.242, "c": 10.356}, "sites": [["Be", "2a", 0, 0, 0], ["Zn", "2c", 0, 0.5, 0.25], ["Si", "2b", 0, 0, 0.5], ["Si", "2d", 0, 0.5, 0.75], ["P", "8g", 0.2372, 0.2519, 0.8803]], "relaxed_in": "r²SCAN", "starting_structure": "a calculated one from the Open Quantum Materials Database"}, "values": {"host_band_gap_eV": 1.97, "stable_charges": [1, -1], "further_charges_may_be_stable": true, "transition_levels": [{"charges": "+1/-1", "above_valence_band_eV": 1.41, "below_conduction_band_eV": 0.56}]}, "ground_state": {"method": "r²SCAN", "program": "our DFT code", "energy_above_hull_meV_per_atom": 10, "magnetic_order": "none"}, "notes_on_the_results": {"notes": ["VASP then ran HSE06 on three of the defect's structures and on the perfect cell, with the atoms held. Those are the states that were stable in r²SCAN or might become so, and the hybrid hasn't tested any other charge. The valence-band top is the perfect cell's highest level, moved by r²SCAN's step from its k-point to the true top, and the gap of 2.0 eV is HSE06's by our DFT code.", "As the Fermi level rises through the gap, the defect's charge goes from +1 to −1. (+1/−1) lies 1.41 eV above the valence-band top and 0.56 eV below the conduction-band bottom. It takes more than one electron at once, but there the charge 0 lies 0.06 eV higher, so near that a negative U isn't shown.", "Counting from the valence-band top, the study from r²SCAN's energies, in the same gap, has (+1/0) at 1.39 eV; (0/−1) at 1.40 eV.", "At a charge of +1, it has 2 Si at 1.72 Å, where P had 1 Be at 2.20 Å, 2 Si at 2.26 Å and 1 Zn at 2.34 Å (of which 1 Be is now 3.28 Å away and 1 Zn is now 3.01 Å away), and lies 0.7 Å off the site. At a charge of −1, it has 1 Be at 1.61 Å, 1 Si at 1.66 Å and 1 Zn at 2.29 Å, where P had 1 Be at 2.20 Å, 2 Si at 2.26 Å and 1 Zn at 2.34 Å (of which 1 Si is now 3.01 Å away), and lies 0.9 Å off the site."]}, "run_times": {"this_property": ["Our DFT code, r²SCAN single point (8 atoms, 75 k-points): 6 s on 4 vCPUs (AMD EPYC).", "Our DFT code, HSE06 single point with band energies (8 atoms, 75 k-points, bands at 4 k-points): 61 s on 16 vCPUs (AMD EPYC).", "Our DFT code, r²SCAN single point with band energies (8 atoms, 128 k-points, bands at 4 k-points): 9 s on 4 vCPUs (AMD EPYC).", "Our DFT code, r²SCAN DFPT Γ-point phonons, permittivity and Born charges with their ground state (8 atoms, 5×5×5 k-mesh, further k-points of its own for the field's response): 15 s on 16 vCPUs (AMD EPYC).", "pydefect, finite-size charge corrections, 25 runs: 2 to 3 s each on 4 vCPUs (AMD EPYC), summing to 63 s.", "Its runs, timed or not, include those on the perfect crystal, and the semilocal search for the defect's structures."]}}